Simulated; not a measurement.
{"fragment": "CH3N(CH2)CCH2", "formula": "C4H7N", "face": "NiSi₂(111)", "about": "Part of a network of reactions for the thermal atomic layer deposition of NiSi2 on itself. The slab was cut from the crystal at rev-vdW-DF2's lattice (a = 5.437 Å), and is 10.9 Å thick, with its lowest 50% of atoms held and Si outermost. In rev-vdW-DF2 it had the lowest surface energy of 18 endings of 9 low-index faces that aren't polar, each in its smallest cell, at chemical potentials midway between those of the film's equilibria with its two neighbouring solids. In rev-vdW-DF2's tests of this slab with Cl, CO and an adatom, a finer k-mesh than the energies' moved an energy of adsorption by up to 0.02 eV (2.5%), a wider cell (where the site was the same) by 0.009 eV (1.1%), and more held layers by 0.01 eV (1.2%), where the percentages are of those energies' mean size.", "method": "Plane-wave PAW DFT. rev-vdW-DF2 made the structures and vibrations, from starts that learned potentials proposed, and r²SCAN+rVV10, optB88-vdW and RPBE are single points on those structures. optB88-vdW is close kin to rev-vdW-DF2, so their agreement shows little, and RPBE has no dispersion, so it binds large fragments too weakly. A star marks what is adsorbed. Each fragment is alone in its cell on a clean face, where a film that grows is crowded and rough. Energies are electronic, with no zero-point energy unless they say so. The slab is Ni36Si72, with its lowest 54 atoms held, in a cell of 1.15 nm² by 27.5 Å, with a dipole correction. Its k-mesh is 2×2 shifted for structures and 3×3 shifted for energies, which are extrapolated from a Gaussian smearing of 0.2 eV. Each energy had a search for lower electronic states. rev-vdW-DF2's also tested for a magnet, and the other methods have spin only where it found one. Free molecules and solids were relaxed in rev-vdW-DF2 too, in cells and meshes of their own, and each method has one cutoff for them and the slab. Atoms count as bonded within 1.22 times the sum of their covalent radii plus 0.1 Å, and hollows of different stacking aren't told apart. Wavenumbers are with the slab held still, so by the reduced mass the stretch of a bond to one of its atoms is too low, by up to about half where that atom is much the lighter.", "search": "The learned potential PET-MAD relaxed 112 starts, which were made by docking it at random sites. It then tried 96 changes to the lowest. Another learned potential relaxed 144 more starts. DFT relaxed 4 of the proposed structures.", "known_errors": ["Against 9 binding energies of H, O and small molecules on Ru, Rh and Ir, derived from measurements, the mean absolute error was 0.33 eV (29% of the mean size) in rev-vdW-DF2, 0.49 (43%) in r²SCAN+rVV10, 0.33 (29%) in optB88-vdW and 0.29 (25%) in RPBE. In rev-vdW-DF2, all of them were too strong. RPBE's error is mostly that of NH₃ and two alkanes, which it binds too weakly or not at all. In rev-vdW-DF2, 7 differences between them of over 0.2 eV (0.61 on average) were 25% off, and 100% had the right sign. So rev-vdW-DF2 missed our pass mark (0.2 eV and 25%, with differences under 50% off and 85% right in sign). Trends between faces are barely tested. No measured case had a halogen, a precursor or a large ligand, or was on Mo or a compound.", "A random 75 early fragments were searched again, about three times as hard and from another seed. In rev-vdW-DF2 that found a state over 0.1 eV lower (3% of a mean formation energy) in 6 of them, by at most 0.8 eV. The larger ones among them had had about 50 to 65 starts on PET-MAD, where later ones have 112."], "first_starts_that_became_something_else_on_PET-MAD": {"cyclo[C(CH2)CH2N(CH3)]*": 6}, "formation_energy_eV": {"reaction": "4 CH4(g) + NH3(g) → CH3N(CH2)CCH2* + 6 H2(g)", "rev-vdW-DF2": 3.99, "r²SCAN+rVV10": 4.37, "optB88-vdW": 3.94, "RPBE": 5.69, "range": "1.75 eV, 39% of their mean size (0.43 eV without RPBE)", "signs": "agree"}, "in_rev-vdW-DF2": {"bonded": "C to 1 Si (×2); C to 1 Ni and 1 Si", "bonds_to_the_slab_Å": {"C1–Si(s)": [1.95], "C4–Si(s)": [1.89], "C4–Ni(s)": [2.08], "C6–Si(s)": [1.92]}, "own_bonds_Å": {"C1–C4": 1.53, "C4–N5": 1.44, "N5–C6": 1.45, "N5–C9": 1.46}, "bader_charge_e": -1.88, "bader_charges_e": {"C1": -0.59, "C4": -0.45, "N5": -0.98, "C6": -0.28, "C9": 0.34}, "work_function_eV": {"clean": 4.74, "with_it": 4.2}, "d_band_centre_of_the_bonded_atoms_when_clean_eV": -2.67, "largest_move_of_a_slab_atom_Å": 0.12, "poses_and_their_eV_above_it_on_the_structures_mesh": [["C to 1 Si (×2); C to 1 Ni and 1 Si", 0.0], ["C to 1 Si (×2); C to 1 Ni and 1 Si", 0.1], ["C to 1 Si (×2); C to 1 Ni", 0.22], ["C to 1 Si (×2)", 0.28]], "structure_Å": "C1 0.00 0.00 1.67; H2 -0.99 0.37 2.00; H3 0.72 0.14 2.49; C4 0.02 -1.45 1.16; N5 0.78 -2.41 1.92; C6 2.21 -2.23 1.84; H7 2.74 -3.04 2.37; H8 2.57 -1.25 2.24; C9 0.25 -2.70 3.25; H10 0.37 -1.86 3.96; H11 0.78 -3.57 3.66; H12 -0.82 -2.95 3.17; Si(s) 0.50 0.98 0.06; Ni(s) 0.63 -1.24 -0.82; Si(s) -1.34 -2.24 0.10; Si(s) 2.56 -2.31 -0.05"}, "run_times": ["a search for a fragment's poses with the learned potential PET-MAD (120 atoms): 2,517 s on 16 vCPUs (Intel Xeon).", "relaxations with a learned potential, and not DFT (120 atoms): 29 s on one shared H100.", "rev-vdW-DF2 relaxation of a slab, 5 runs (108 to 120 atoms): 33 to 264 s each on 16 vCPUs (AMD EPYC, Intel Xeon).", "rev-vdW-DF2 single point on a slab, with a search for lower electronic states, 3 runs (108 to 120 atoms): 26 to 305 s each on 16 vCPUs (AMD EPYC).", "r²SCAN+rVV10 single point on a slab, with a search for lower electronic states, 2 runs (108 to 120 atoms): 128 to 515 s each on 16 vCPUs (AMD EPYC, Intel Xeon).", "optB88-vdW single point on a slab, with a search for lower electronic states, 2 runs (108 to 120 atoms): 47 to 97 s each on 16 vCPUs (AMD EPYC, Intel Xeon).", "RPBE single point on a slab, with a search for lower electronic states, 2 runs (108 to 120 atoms): 40 to 45 s each on 16 vCPUs (AMD EPYC, Intel Xeon).", "rev-vdW-DF2 force constants of an adsorbate by finite differences in the DFT code, 2 runs (120 atoms): 1,026 to 1,852 s each on 16 vCPUs (Intel Xeon)."]}